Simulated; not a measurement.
{"formula": "Ca2YbCu2O4Br2", "space_group": "I4/mmm", "property": "relaxed structure and formation energy", "method": {"name": "r²SCAN+rVV10", "program": "dft", "known_error": "On layered crystals in our tests, it missed measured formation enthalpies by 0.08 eV per atom and volumes by 1.9% on average. Its competing phases and elements may have used any of our builds. Put on one zero, their energies agreed within 0.13 meV per atom in nine of ten, but about one magnetic run in fifty ended in another state."}, "notes": ["A learned potential took the relaxation's first steps, and DFT finished it. No distortion of lower symmetry was looked for, except any that an order of spins or orbitals brings, so the crystal may be unstable against one.", "The values with spin–orbit coupling rest on a further run, with no atom moved and the spins started along c. All the others leave it out.", "The hull is built from a list of measured and predicted phases of these elements, in the same method. Most of those were relaxed by a learned potential and then loosely by DFT, which in a few left the potential's cell as it was.", "In our tests the cohesive energies of 22 transition metals missed by 0.4 eV per atom on average, and a compound carries its elements' errors in proportion.", "The states at the Fermi level are averaged over about 0.1 eV.", "Our list of phases has no other structure of this formula, so none was compared.", "r²SCAN+rVV10 can give a metal moments that are too large, or that the real one lacks, and can choose the wrong order."], "caution": "Some of these results are doubtful; see the notes after them.", "values": {"formation_energy_eV_per_atom": -2.213, "energy_above_hull_meV_per_atom": 64, "cohesive_energy_eV_per_atom": 4.88, "band_gap_eV": 0.0, "states_at_fermi_level_per_eV_per_atom": 0.58, "unenhanced_sommerfeld_coefficient_mJ_per_K2_per_mol_of_atoms": 1.38, "density_g_per_cm3": 5.82, "volume_Å3_per_atom": 15.67, "magnetic_order": "antiferromagnetic", "kind_of_order_is_decided_in_this_method": true, "net_moment_μB_per_formula_unit": 0.0, "formation_energy_with_spin_orbit_eV_per_atom": -2.217, "band_gap_with_spin_orbit_eV": 0.0, "states_at_fermi_level_with_spin_orbit_per_eV_per_atom": 0.59, "dimensions_of_bonding": 2, "is_polar": false, "nearest_neighbours_Å": {"Cu–O": 1.93, "Yb–O": 2.45, "Ca–O": 2.49, "Cu–Br": 3.01}, "neighbours": {"Ca": "4 O at 2.49 Å and 4 Br at 3.06 Å [CaO₄Br₄ square antiprism]", "Yb": "8 O at 2.45 Å, 2 Ca at 3.08 Å and 8 Cu at 3.09 Å [YbO₈ cube]", "Cu": "4 O at 1.93 Å, 1 Cu at 2.89 Å, 1 Br at 3.01 Å and 4 Yb at 3.09 Å", "O": "2 Cu at 1.93 Å (176° apart), 2 Yb at 2.45 Å and 2 Ca at 2.49 Å", "Br": "1 Cu at 3.01 Å and 4 Ca at 3.06 Å"}, "shortest_distances_of_other_pairs_Å": {"Ca–Cu": 3.19, "Ca–Ca": 3.86, "Yb–Yb": 3.86}, "lowest_mixture_of_other_formulas": [{"formula": "Ca2CuO2Br2", "space_group": "I4/mmm", "share_of_atoms": 0.636, "formation_energy_eV_per_atom": -2.199, "structure_is_from": "the Materials Project"}, {"formula": "Yb2O3", "space_group": "Ia-3", "share_of_atoms": 0.227, "formation_energy_eV_per_atom": -3.543, "structure_is_from": "the Materials Project"}, {"formula": "CuO", "space_group": "C2/c", "share_of_atoms": 0.091, "formation_energy_eV_per_atom": -0.803, "structure_is_from": "the Materials Project"}, {"formula": "Cu", "share_of_atoms": 0.045}], "energy_above_that_mixture_meV_per_atom": 64}, "structure": {"cell": {"a": 3.864, "c": 23.085}, "sites": [["Ca", "4e", 0, 0, 0.1336], ["Yb", "2a", 0, 0, 0], ["Cu", "4e", 0, 0, 0.4373], ["O", "8g", 0, 0.5, 0.0653], ["Br", "4e", 0, 0, 0.3071]], "relaxed_in": "r²SCAN+rVV10", "before_relaxation": {"source": "a calculated one from the Open Quantum Materials Database", "space_group": "I4/mmm", "cell": {"a": 3.833, "c": 22.967}, "sites": [["Ca", "4e", 0, 0, 0.1344], ["Yb", "2a", 0, 0, 0], ["Cu", "4e", 0, 0, 0.4359], ["O", "8g", 0, 0.5, 0.0671], ["Br", "4e", 0, 0, 0.3054]]}}, "notes_on_the_results": {"notes": ["Through its 4 O and 4 Br, Ca shares faces with 4 Ca, 1 Yb and 4 Cu, and corners with 4 Ca and 4 Yb. Through its 8 O, Yb shares faces with 2 Ca, edges with 4 Yb and 8 Cu, and corners with 8 Ca. Through its 4 O and 1 Br, Cu shares faces with 4 Ca, edges with 4 Yb, and corners with 4 Cu (Cu–O–Cu 176°).", "The strongest bonds, judged by their lengths, form layers, and the shortest contact between those is Br–Br at 3.80 Å.", "The formation energy is relative to fcc Ca, fcc Yb, fcc Cu, O₂ molecules and solid Br₂.", "r²SCAN binds trivalent Yb too weakly, by about 0.6 eV for each Yb atom beyond its usual error, and divalent YbCl₂ by 0.4, in our tests against measurement. It also puts Yb's filled 4f levels too high, which narrows the gap of a compound of divalent Yb or closes it. r²SCAN binds monovalent Cu in oxides too weakly against divalent Cu and the metal, by about 0.1 eV for each Cu atom in our test against measurement. So it makes Cu₂O unstable against CuO and Cu, though the real one is stable. r²SCAN binds monovalent Cu in halides too weakly against divalent Cu and the metal, by 0.3 to 0.5 eV for each Cu atom in our tests against measurement. So it makes the real CuCl, CuBr and CuI unstable, and halides with less Cu too stable.", "With an open 4f shell on Yb, the crystal may really have a gap: in our tests r²SCAN left none in NaYbS₂, to which HSE06 gave 2.2 eV."]}, "run_times": {"relaxation_and_ground_state": ["The learned potential PET-MAD, first guess at the structure, which DFT may not use (11 atoms): 12 s on 4 vCPUs (AMD EPYC).", "r²SCAN+rVV10 single point, 11 runs (11 atoms): from 15 s (49 k-points, spin-polarised) to 75 s (128 k-points, spin-polarised, light settings) on 4 vCPUs (Intel Xeon), summing to 5.7 min.", "r²SCAN+rVV10 single point, 6 runs (22 atoms, spin-polarised, light settings): from 10 s (72 k-points) to 22 s (100 k-points) on 16 vCPUs (Intel Xeon), summing to 91 s.", "r²SCAN+rVV10 relaxation, 4 runs (spin-polarised): from 19 s (11 atoms, 800 k-points, 2 steps) to 65 s (22 atoms, 400 k-points, 4 steps) on 16 vCPUs (Intel Xeon), summing to 2.4 min.", "r²SCAN+rVV10 single point with band energies (22 atoms, 400 k-points, bands at 116 k-points, spin-polarised): 93 s on 16 vCPUs (Intel Xeon).", "r²SCAN+rVV10 single point with density of states (22 atoms, 60 k-points, 480-point k-mesh for the density of states, spin-polarised): 58 s on 16 vCPUs (Intel Xeon).", "r²SCAN+rVV10+SOC single point with density of states (22 atoms, 60 k-points, 480-point k-mesh for the density of states): 2.2 min on 16 vCPUs (Intel Xeon).", "Together these used 2.7 vCPU-hours."]}}